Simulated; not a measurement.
{"formula": "Na2MnNpSe4", "space_group": "P2/m", "property": "orbital make-up of the electronic states", "method": {"name": "r²SCAN, with Löwdin's projections of the states", "program": "our DFT code", "known_error": "In our tests on 61 crystals, our DFT code and VASP agreed within 0.05 eV on a centre and 1 point on a share nine times in ten, but another choice of orbitals often changes a share by 10 to 60% of itself, and typically moves a centre by 0.1 eV, or by 0.3 for an early metal's d and 0.7 for a metal's p."}, "notes": ["Our DFT code projects the states on free atoms' orbitals, made orthogonal by Löwdin's method, and our own script averages over energy, so counts and shares are approximate.", "A shell's centre is the mean energy of the middle 80% of its filled states, over all its element's atoms, and its marks are the means around their 10% and 90% points. Its count includes its share of the bonds, so a formally empty shell has one too.", "Energies are from the valence-band top, and states are counted down to −12 eV, or −17 for Np 6d and Se 4p. A shell may have gaps between its marks, so its centre is a mean and needn't be a level. Weight in a distant band can pull a mark far out, and the centre too.", "In reality the 5f states of Np are much changed by spin–orbit coupling and by correlation, which are left out, so their figures are only a rough guide.", "The shares of the highest filled and the lowest empty state are means over any states that are degenerate with them. Those within 0.3 eV can differ, since a flatter band nearby can outweigh that state.", "The rest of the states lies in shells that aren't named, such as most elements' outer s, or in no orbital, as between the atoms. Most metals' empty p shells aren't projected on, so their neighbours' counts and shares take in part of that weight.", "The d shell of Np is wide enough to take in part of the neighbours' states, so its weight in the filled states can be too high.", "These states are calculated without spin–orbit coupling, which would split Se 4p.", "The remaining notes are on the crystal's structure and ground state.", "A partly filled 5f shell has several states in r²SCAN, and a calculation can end in one that is up to 0.1 eV per atom above the lowest, with another gap and another ranking of the magnetic orders.", "The ground state's moments on neptunium are the spins alone, without the orbital moments that spin–orbit coupling brings. The real moments on neptunium, and their order, may be quite different, or they may vanish.", "r²SCAN puts the filled 5f levels of neptunium too high and the empty ones too low, so the real gap may be much wider than r²SCAN's.", "r²SCAN can choose the wrong magnetic order, or give one to a crystal that really has none."], "caution": "The crystal's structure or ground state is in some doubt; see the notes after the results.", "structure": {"cell": {"a": 6.888, "b": 4.097, "c": 7.298, "beta": 108.54}, "sites": [["Na", "1a", 0, 0, 0], ["Na", "1e", 0.5, 0.5, 0], ["Mn", "1f", 0, 0.5, 0.5], ["Np", "1g", 0.5, 0, 0.5], ["Se", "2m", 0.2345, 0, 0.7191], ["Se", "2n", 0.2504, 0.5, 0.2695]], "relaxed_in": "r²SCAN", "starting_structure": "a calculated one from the Alexandria database"}, "values": {"filled_shells": {"Mn 3d": {"electrons_per_atom": 5.3, "centre_eV": -2.89, "lower_mark_eV": -3.7, "upper_mark_eV": -1.1}, "Np 6d": {"electrons_per_atom": 2.3, "centre_eV": null, "lower_mark_eV": null, "upper_mark_eV": -1.7}, "Np 5f": {"electrons_per_atom": 4.0, "centre_eV": -1.2, "lower_mark_eV": -2.2, "upper_mark_eV": -0.7}, "Se 4p": {"electrons_per_atom": 4.8, "centre_eV": -2.35, "lower_mark_eV": -3.8, "upper_mark_eV": -0.9}}, "shares_within_0.3_eV_of_the_valence_band_top_percent": {"Se 4p": 64, "Mn 3d": 20, "Np 5f": 10, "Np 6d": 3, "the rest": 3}, "shares_within_0.3_eV_of_the_conduction_band_bottom_percent": {"Np 5f": 80, "Se 4p": 14, "Mn 3d": 2, "Np 6d": 2, "the rest": 3}, "shares_of_the_highest_filled_state_percent": {"Se 4p": 65, "Mn 3d": 19, "Np 5f": 10, "Np 6d": 5, "the rest": 1}, "shares_of_the_lowest_empty_state_percent": {"Np 5f": 83, "Se 4p": 7, "Np 6d": 6, "Mn 3d": 1, "the rest": 2}}, "ground_state": {"method": "r²SCAN", "program": "our DFT code", "energy_above_hull_meV_per_atom": 9, "magnetic_order": "antiferromagnetic"}, "notes_on_the_results": {"notes": ["Part of Np 6d lies far down, among the s bands, which pull its lower mark down to −12.5 eV, and can pull its centre too, which comes out at −4.24 eV, so neither is given as a value.", "The remaining notes are on the crystal's structure and ground state.", "In its magnetic order, a distortion shifts atoms by up to 0.02 Å, which is averaged out in the structure that is given."]}, "run_times": {"this_property": ["Our DFT code, r²SCAN single point with density of states (16 atoms, 5×5×5 k-mesh, 576-point k-mesh for the density of states, spin-polarised): 5.2 min on 16 vCPUs (Intel Xeon)."]}}